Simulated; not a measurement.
{"formula": "BiIrS", "space_group": "P2_13", "property": "point defect", "of": {"defect": "Cl on S's site"}, "method": {"name": "HSE06 supercell at one k-point, with the atoms held where r²SCAN left them after a search in PBEsol, and corrected for its size", "program": "VASP 6.6.1, with our DFT code for the band gap and the permittivities, and pydefect 0.10.1 for the correction", "known_error": "Twenty donors' levels were 0.13 eV from measured ones on average, but the eight deeper than 0.1 eV were 0.3 off and the worst 1.2."}, "notes": ["Charges from +1 to −1 were calculated, in a supercell of 48 atoms whose images lie 10.7 Å apart. There, at one mean-value k-point, away from Γ, VASP relaxed eight defect structures with PBEsol, and then, with r²SCAN, the best at each charge that the defect held. A relaxation stops, often at its first step in the second functional, once it is predicted to gain under 4 meV more in the first or 8 meV in the second, and that gain is counted. One that runs out of steps may have up to 50 meV left. The size correction (after Kumagai and Oba) uses a static permittivity of 26.", "Only the nearest neighbours are listed, so longer bonds may be left out.", "A shallow level's depth isn't the hybrid's own, since the model takes its mass and permittivity from the study in r²SCAN.", "The remaining notes are on the crystal's structure and ground state.", "Without spin–orbit coupling, the gap in r²SCAN of a compound of Pb, Bi or Po can be far wider than the real one, as it is in PbTe and Bi₂Te₃.", "With spin–orbit coupling a gap in r²SCAN is usually too narrow, so it needn't be nearer the real one than the gap without."], "caution": "Some of these results are doubtful; see the notes after them.", "values": {"host_band_gap_eV": 1.4, "stable_charges": [1, 0], "further_charges_may_be_stable": true, "transition_levels": [{"charges": "+1/0", "above_valence_band_eV": 1.39, "below_conduction_band_eV": 0.01, "kind": "shallow donor"}]}, "structure": {"cell": {"a": 6.185}, "sites": [["Bi", "4a", 0.3711, 0.3711, 0.3711], ["Ir", "4a", 0.0217, 0.0217, 0.0217], ["S", "4a", 0.6175, 0.6175, 0.6175]], "relaxed_in": "r²SCAN", "starting_structure": "a calculated one from the Materials Project"}, "ground_state": {"method": "r²SCAN", "program": "our DFT code", "energy_above_hull_meV_per_atom": 0, "magnetic_order": "none"}, "notes_on_the_results": {"notes": ["VASP then ran HSE06 on two of the defect's structures and on the perfect cell, with the atoms held. Those are the states that were stable in r²SCAN or might become so, and the hybrid hasn't tested any other charge. The valence-band top is the perfect cell's highest level, moved by r²SCAN's step from its k-point to the true top, and the gap of 1.4 eV is HSE06's by our DFT code. These values leave out spin–orbit coupling, which narrows the ground state's gap by 0.18 eV.", "As the Fermi level rises through the gap, the defect's charge goes from +1 to 0. (+1/0) is shallow: no deeper state of its electron was found, and a hydrogen-like model with a calculated band mass of 0.54 free-electron masses binds it by roughly 0.011 eV. No negative state was found to be stable in the gap.", "Counting from the valence-band top, the study from r²SCAN's energies, in the same gap, has (+1/0) shallow, about 0.011 eV from the conduction-band bottom by a hydrogen-like model.", "At a charge of +1, it has 3 Ir at 2.53 to 2.59 Å and 1 Bi at 2.79 Å, where S had 3 Ir at 2.46 Å and 1 Bi at 2.64 Å.", "In HSE06 some of the charge is in a band at a charge of 0, so that state is left out.", "This method can miss carriers that trap themselves on low-spin Co in its oxides, so it may miss one on Ir here, and a shallow level may in truth be deep. At a charge of −1 the extra electrons spread widely from each of the search's usual starting structures that settled in PBEsol, whose conduction band lies too low. So four distorted starting structures were relaxed again at a k-point where that band lies 0.07 eV higher. None gave a settled structure with those electrons localised in the gap. A DX centre isn't ruled out.", "These further numbers aren't settled. A state at a charge of 0 isn't counted, since some of the charge is in a band. If it is counted, then by HSE06's own states, at +1 and 0, (+1/0) lies 0.09 eV below the conduction-band bottom. The energy of so spread an electron depends on the cell. At its one k-point, the perfect crystal's lowest empty level lies 0.26 eV above the conduction-band bottom, and the electron gains up to 0.14 eV by exchange with itself."]}, "run_times": {"this_property": ["Our DFT code, r²SCAN single point (12 atoms, 54 k-points): 10 s on 4 vCPUs (AMD EPYC).", "Our DFT code, HSE06 single point with band energies (12 atoms, 54 k-points, bands at 4 k-points): 89 s on 16 vCPUs (AMD EPYC).", "Our DFT code, r²SCAN single point with band energies (12 atoms, 5×5×5 k-mesh, bands at 4 k-points): 10 s on 4 vCPUs (AMD EPYC).", "Our DFT code, r²SCAN DFPT Γ-point phonons, permittivity and Born charges with their ground state (12 atoms, 5×5×5 k-mesh, further k-points of its own for the field's response): 46 s on 16 vCPUs (AMD EPYC).", "pydefect, finite-size charge corrections, 8 runs: 2 to 3 s each on 4 vCPUs, summing to 17 s.", "Its runs, timed or not, include those on the perfect crystal, and the semilocal search for the defect's structures."]}}